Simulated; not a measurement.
{"formula": "TiNiPd2Pt2", "space_group": "Pmc2_1", "property": "plasma frequency and Fermi velocity", "method": {"name": "r²SCAN", "program": "The DFT code and BoltzTraP2 26.3.1", "known_error": "In our tests on 28 metals, its plasma frequencies missed the measured ones by 13% in the median and were mostly too high, most of all in the magnets Fe and FeSn, at 1.7 and 2.6 times the measured."}, "notes": ["BoltzTraP2 interpolated the bands from 1350 irreducible k-points. The sums over the Fermi surface are at 300 K, without spin–orbit coupling. The plasma frequency is Drude's, unscreened. All electrons are taken to have one mean free path λ, which isn't calculated. Correlations that make electrons heavier are left out.", "These are the figures of the magnetic order that is given, and can change much with that order."], "caution": "The crystal's structure or ground state is in some doubt; see the notes after the results.", "values": {"plasma_frequency_eV": 3.13, "rms_fermi_velocity_1e5_m_per_s": 3.05, "resistivity_times_mean_free_path_1e-16_ohm_m2": 18.9, "lowest_plasma_frequency_eV": 2.35, "highest_plasma_frequency_eV": 3.93, "resistivity_times_mean_free_path_along_best_axis_1e-16_ohm_m2": 13.7, "resistivity_times_mean_free_path_along_worst_axis_1e-16_ohm_m2": 30.4, "spin_polarisation_of_current_percent": 20}, "structure": {"cell": {"a": 3.806, "b": 8.2, "c": 5.495}, "sites": [["Ti", "2a", 0, 0.1663, 0], ["Ni", "2b", 0.5, 0.0001, 0.2492], ["Pd", "2a", 0, 0.4952, 0.9956], ["Pd", "2b", 0.5, 0.3217, 0.7464], ["Pt", "2a", 0, 0.1427, 0.4995], ["Pt", "2b", 0.5, 0.3175, 0.2426]], "relaxed_in": "r²SCAN", "starting_structure": "a calculated one from the Alexandria database"}, "ground_state": {"method": "r²SCAN", "program": "dft", "energy_above_hull_meV_per_atom": 19, "magnetic_order": "ferromagnetic", "kind_of_order_is_decided_in_this_method": false}, "notes_on_the_results": {"notes": ["The plasma frequency is 3.93 eV along c, 2.90 along a and 2.35 along b, with a root mean square of 3.13.", "The resistivity times λ is 13.7 × 10⁻¹⁶ Ω m² along c, 19.1 along a and 30.4 along b, with a harmonic mean of 18.9.", "The mean plasma frequency is 2.42 eV for the majority spin and 1.97 eV for the minority spin, which add in squares. In these sums the two spins have 0.17 and 0.41 states per eV and atom, with root-mean-square velocities of 4.39 and 2.28 × 10⁵ m/s. With one relaxation time, the current's spin polarisation is 20%, in favour of the majority spin.", "The remaining notes are on the crystal's structure and ground state.", "The magnetic order is undecided, since the lowest states are too close to rank with confidence. DFT often gives a metal weak moments that the real one lacks, so this one's may not be real."]}, "run_times": {"this_property": ["r²SCAN single point with band energies, 11 runs (12 atoms, 672 k-points, spin-polarised): from 64 s (bands at 265 k-points) to 2.3 min (bands at 88 k-points) on 16 vCPUs, summing to 18 min.", "BoltzTraP2, band interpolation and Boltzmann transport, 4 runs (12 atoms, 18 bands): from 6 s (88 irreducible k-points) to 18 s (1,350 irreducible k-points) on 4 vCPUs, summing to 38 s.", "Together these used 4.8 vCPU-hours."]}}